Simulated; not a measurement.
{"formula": "V6PtSb", "space_group": "Pm-3", "property": "Mössbauer parameters", "of": {"nucleus": "121Sb"}, "method": {"name": "r²SCAN", "program": "dft", "known_error": "In our tests its isomer shifts missed 16 measured ones by 0.5 mm/s on average, and its quadrupole couplings missed 83 measured ones of various elements, three of them Sb's, by 10% in the median."}, "notes": ["The parameters are for atoms at rest. Velocities are for the γ ray of 37.13 keV. The coupling is eQVzz, for the ground level's tabulated quadrupole moment Q of −543 mb (Stone, IAEA, INDC(NDS)-0833, 2021).", "The hyperfine field rests on the calculated magnetic order, leaves out its orbital and dipolar parts, and isn't given as a value. At Sb in Pd₂MnSb it was 15% too large (Phys. Rev. C 13, OSTI 7362589).", "The isomer shift is against InSb, from the density at the nucleus by a straight line that is fitted to the measured shifts of 16 sites. In our tests that line put InSb itself at +0.47 mm/s, and not at zero. How well it ranks similar crystals hasn't been tested.", "Spin–orbit coupling is left out, which can move the gradients at and beside Pt and Sb. In our tests it moved some heavy elements' by next to nothing, and Bi's in Bi₂Se₃ by over half.", "The gradients are those of the magnetic state, whose order, uneven filling of the orbitals or slight distortion can give a site a gradient or an asymmetry that the structure's symmetry forbids.", "The remaining notes are on the crystal's structure and ground state.", "r²SCAN can give a metal moments that are too large, or that the real one lacks, and can choose the wrong order."], "caution": "The crystal's structure or ground state is in some doubt; see the notes after the results.", "structure": {"cell": {"a": 4.865}, "sites": [["V", "6f", 0.2436, 0, 0.5], ["Pt", "1a", 0, 0, 0], ["Sb", "1b", 0.5, 0.5, 0.5]], "relaxed_in": "r²SCAN", "starting_structure": "a calculated one from the Open Quantum Materials Database"}, "values": {"sites": {"Sb": {"isomer_shift_mm_per_s": 3.29, "quadrupole_coupling_mm_per_s": -0.42, "Vzz_1e21_V_per_m2": 0.96, "asymmetry": 0.08, "Vzz_axis": "along ⟨100⟩", "contact_hyperfine_field_T": null}}}, "ground_state": {"method": "r²SCAN", "program": "dft", "energy_above_hull_meV_per_atom": 63, "magnetic_order": "antiferromagnetic"}, "notes_on_the_results": {"notes": ["At Sb the calculation gives a contact hyperfine field of zero.", "By Löwdin's projections, Sb's valence shell holds 1.46 s and 3.80 p electrons, of which the p orbital along the axis of Vzz holds 1.26 electrons, and the two across it 1.27 each on average. These counts move charge from anions to cations, so they compare only between sites with like neighbours, and to about 0.03 electron. In our tests an imbalance of under 0.2 electron followed the gradient poorly. In a few test crystals an s electron was worth about −19 mm/s of shift, and a p electron +1.", "The structure's symmetry would allow no gradient at Sb, but the magnetic order, or a distortion too slight to be shown, breaks that symmetry.", "The remaining notes are on the crystal's structure and ground state.", "In its magnetic order, a distortion strains the crystal by up to 0.4% and shifts atoms by up to 0.01 Å, which is averaged out in the structure that is given."]}, "run_times": {"this_property": ["r²SCAN single point with electric field gradients, 2 runs (16 atoms, spin-polarised): 2.9 min (350 k-points) and 4.9 min (800 k-points) on 16 vCPUs (AMD EPYC).", "r²SCAN single point (16 atoms, 432 k-points, spin-polarised): 3.7 min on 16 vCPUs (AMD EPYC).", "Together these used 3.1 vCPU-hours."]}}